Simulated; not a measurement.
{"formula": "RbKGeSe2S", "space_group": "C2/m", "property": "band gap", "method": {"name": "HSE06, without phonons or spin–orbit coupling, but for the values that name the coupling", "program": "dft", "known_error": "In our tests on 150 semiconductors to which it gave 1 to 4 eV, HSE06 missed the measured gap by 0.3 eV on average, and was up to about 1 eV too narrow in ionic ones."}, "notes": ["Coordinates of k are in the reciprocal axes of the conventional cell."], "values": {"band_gap_eV": 2.4, "gap_type": "indirect", "valence_top_at": "zone-boundary point k = (1, 0, 0)", "conduction_bottom_at": "zone-boundary point k = (1, 0, −0.5)", "least_direct_gap_eV": 2.45, "least_direct_gap_at": "zone-boundary point k = (1, 0, −0.5)", "band_gap_with_spin_orbit_eV": 2.39}, "structure": {"cell": {"a": 13.356, "b": 6.96, "c": 9.724, "beta": 125.2}, "sites": [["Rb", "4i", 0.1971, 0, 0.8295], ["K", "4i", 0.4186, 0, 0.6267], ["Ge", "4i", 0.1274, 0, 0.1939], ["Se", "4g", 0, 0.2562, 0], ["Se", "4i", 0.118, 0, 0.4222], ["S", "4i", 0.3048, 0, 0.2357]], "relaxed_in": "r²SCAN+rVV10", "starting_structure": "a calculated one from the Open Quantum Materials Database"}, "ground_state": {"method": "r²SCAN+rVV10", "program": "dft", "energy_above_hull_meV_per_atom": 2, "band_gap_eV": 1.78, "magnetic_order": "none"}, "notes_on_the_results": {"notes": ["The gap with spin–orbit coupling is HSE06's, less the 0.01 eV that the coupling takes from the gap in r²SCAN on this structure."]}, "run_times": {"this_property": ["HSE06 single point with band energies (12 atoms, 30 k-points, bands at 5 k-points): 35 s on 16 vCPUs (Intel Xeon).", "r²SCAN single point, 2 runs (12 atoms): 10 s (30 k-points) and 31 s (108 k-points) on 4 vCPUs (Intel Xeon).", "r²SCAN single point with band energies (12 atoms, 30 k-points, bands at 63 k-points): 15 s on 16 vCPUs (Intel Xeon).", "r²SCAN single point with band energies (12 atoms, 30 k-points, bands at 10 k-points): 11 s on 4 vCPUs (Intel Xeon).", "r²SCAN+SOC single point with band energies (12 atoms, 30 k-points, with a search for the band edges over many further k-points): 31 s on 16 vCPUs (Intel Xeon).", "Together these used 25 vCPU-minutes.", "Of these, the runs added for a study of the band edges with spin–orbit coupling (methods run: r²SCAN, r²SCAN+SOC) used 16 vCPU-minutes.", "A calculation may also rest on runs that weren't added for it."]}}